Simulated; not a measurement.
{"formula": "Na2SrNpF8", "space_group": "I-4m2", "property": "magnetic ground state among collinear orders", "method": {"name": "r²SCAN", "program": "dft", "known_error": "On compounds of Ce, Yb and the actinides in our tests, it told rightly whether a magnet has a net moment or is an antiferromagnet in 29 of 41, and gave moments to 30 of 43 that have no magnetic order."}, "notes": ["The moments are spins alone, and a site's is that within a sphere whose radius is about 0.4 of its atom's shortest bond.", "The values with spin–orbit coupling rest on a further run, with no atom moved and the spins started along c. All the others leave it out. A small change in an actinide's spin doesn't show that the coupling matters little.", "A partly filled 5f shell has several states in r²SCAN, and a calculation can end in one that is up to 0.1 eV per atom above the lowest, with another gap and another ranking of the magnetic orders.", "The moments on neptunium are the spins alone, without the orbital moment, which opposes the spin and is usually as large or larger. The real moments on neptunium, and their order, may be quite different, or they may vanish.", "r²SCAN puts the filled 5f levels of neptunium too high and the empty ones too low, so the real gap may be much wider than r²SCAN's, as it was by 1.5 to 2 eV in our tests of three dioxides.", "With spin–orbit coupling a gap in r²SCAN is usually too narrow, so it needn't be nearer the real one than the gap without."], "caution": "Some of these results are doubtful; see the notes after them.", "values": {"magnetic_order": "ferromagnetic", "kind_of_order_is_decided_in_this_method": false, "net_moment_μB_per_formula_unit": 3.0, "magnetisation_T": 0.2, "site_moments_μB": {"Np": 2.64}, "with_spin_orbit": {"sizes_of_spin_moments_μB": {"Np": 2.52}, "net_spin_moment_μB_per_formula_unit": 2.88}, "without_it_on_the_same_k_points": {"sizes_of_spin_moments_μB": {"Np": 2.64}, "net_spin_moment_μB_per_formula_unit": 3.0}, "list_of_orders": [{"order": "spins opposed in none of the Np–Np pairs at 5.55 Å and all at 6.83 Å", "energy_meV_per_magnetic_atom": -0.1}, {"order": "parallel spins", "energy_meV_per_magnetic_atom": 0}, {"order": "spins opposed in half of the Np–Np pairs at 5.55 Å and half at 6.83 Å", "energy_meV_per_magnetic_atom": 0.1}, {"order": "spins opposed in all of the Np–Np pairs at 5.55 Å and half at 6.83 Å", "energy_meV_per_magnetic_atom": 0.1}]}, "structure": {"cell": {"a": 5.546, "c": 11.174}, "sites": [["Na", "2a", 0, 0, 0], ["Na", "2c", 0, 0.5, 0.25], ["Sr", "2b", 0, 0, 0.5], ["Np", "2d", 0, 0.5, 0.75], ["F", "16j", 0.2353, 0.2618, 0.8679]], "relaxed_in": "r²SCAN", "starting_structure": "a calculated one from the Alexandria database"}, "ground_state": {"method": "r²SCAN", "program": "dft", "energy_above_hull_meV_per_atom": 0}, "notes_on_the_results": {"notes": ["By their coarse meshes of k-points, the list's energies can be several meV off.", "The lowest orders that were compared lie within 1 meV per magnetic atom of each other, so in this method the crystal would order only below about 10 K, if at all, unless other pairs of spins couple more strongly.", "The magnetic order is undecided, since the lowest states are too close to rank with confidence. One of them has opposed spins and no net moment, and the values are for another.", "This is the lowest state found from five collinear starts. The list's distances and energies, per Np, are from rougher runs with fewer k-points, on the structure relaxed from parallel spins. With the full k-points, and relaxed only where that promised a gain, the best other state lies within 0.1 meV per Np of it. The list leaves out the state without moments, which lies at +2895."]}}